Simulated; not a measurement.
{"formula": "KScO2", "space_group": "R-3m", "property": "doping limits", "method": {"name": "r²SCAN supercells of the charged native defects, at one k-point, corrected for their size, and set against HSE06's band edges", "program": "VASP 6.6.1, with our DFT code for the band edges and the permittivity, and pydefect 0.10.1 for the correction", "known_error": "Where two crystals' limits differed by 0.75 eV or more, the one with the lower value had reached the higher measured carrier density in 26 of 26 p-type pairs, mostly against three oxides, and 36 of 47 n-type ones, and in wide gaps the limits can be too hopeful by 0.7 eV or more."}, "notes": ["The limits are from vacancies of K, Sc and O; interstitial K, Sc and O; the antisites O on K, O on Sc, K on O, Sc on O, Sc on K and K on Sc. Net charges are in brackets, with any spin. With its electrons paired, each is taken at its usual charges, or, if it has none, at growing charges of both signs, up to one that is too great for it, and beyond 4 only as far as its ions' full charges lead. Unpaired electrons are tried where one of those states has a level for them. A listed state needn't be the defect's stable one anywhere in the gap, and at a high charge may include carriers that the host traps beside it. The supercell has 64 atoms, and its images lie 9.6 Å apart. There, at one mean-value k-point, away from Γ, VASP relaxed 67 defect structures with PBEsol, and then, with r²SCAN, each defect's best at each charge that it held. A relaxation stops, often at its first step in the second functional, once it is predicted to gain under 4 meV more in the first or 8 meV in the second, and that gain is counted. One that runs out of steps may have up to 50 meV left. The size correction (after Kumagai and Oba) uses a static permittivity of 8.4 to 19.0 by axis.", "A limit is the Fermi level at which the first of these native defects costs nothing, and says nothing of whether a dopant dissolves or is shallow.", "The remaining notes are on the crystal's structure and ground state.", "The gap in r²SCAN is typically 20 to 30% too narrow, by our tests."], "caution": "Some of these results are doubtful; see the notes after them.", "values": {"host_band_gap_eV": 5.36, "p_type_limit_above_valence_band_eV": 0.42, "n_type_limit_below_conduction_band_eV": 1.47, "growth_for_these_limits": "the best for each doping", "are_only_lower_bounds": true}, "structure": {"cell": {"a": 3.213, "c": 18.314}, "sites": [["K", "3a", 0, 0, 0], ["Sc", "3b", 0, 0, 0.5], ["O", "6c", 0, 0, 0.226]], "relaxed_in": "r²SCAN", "starting_structure": "a calculated one from the Materials Project"}, "ground_state": {"method": "r²SCAN", "program": "our DFT code", "energy_above_hull_meV_per_atom": 0, "magnetic_order": "none"}, "notes_on_the_results": {"notes": ["Aligned by the mean electrostatic potential, HSE06's valence-band top lies 0.71 eV below r²SCAN's, and its conduction-band bottom 0.48 eV above r²SCAN's, whose gap is 4.18 eV with the supercell's settings. The chemical potentials are bounded by the crystal's competing phases, calculated in our DFT code with r²SCAN at 0 K, and by O₂ at 1000 K and 1 bar, with free energies from CODATA and the NIST-JANAF tables. Any lower form of its own formula is ignored.", "p-type limit: 0.42 eV, counted from the valence-band top into the gap. With the Fermi level there, the O vacancy (2+) costs nothing. This is in the growth that favours p-type doping most, with chemical potentials, counted from the elements at 0 K, of −1.30 eV for K, −8.60 eV for Sc and −1.10 eV for O, in equilibrium with O₂ gas at 1000 K and 1 bar and solid K₁₄Sc₄O₁₃ (structure by analogy).", "In that growth, with the Fermi level at the valence-band top, the formation energies, in the order in which the donors would pin it, are −0.84 eV for the O vacancy (2+), 0.23 eV for Sc on K (2+), 1.46 eV for K on O (3+), 2.10 eV for interstitial Sc (3+), 6.74 eV for Sc on O (5+), 5.58 eV for Sc on O (4+, spin 1/2), 1.92 eV for the O vacancy (+, spin 1/2), 4.67 eV for O on Sc (2+, spin 3/2), 2.59 eV for O on K (+), 7.87 eV for Sc on O (3+), 2.92 eV for interstitial K (+), 6.28 eV for interstitial Sc (2+, spin 1/2), 4.45 eV for Sc on K (+, spin 1/2), 5.17 eV for O on Sc (+, spin 1), 11.84 eV for Sc on O (2+, spin 1/2) and 16.67 eV for Sc on O (+, spin 1). Where a defect costs more at a greater charge, by these energies it never takes that charge with the Fermi level in the gap. Around the O vacancy (2+), its 3 nearest Sc (at first 2.15 Å away) move about 0.25 Å outwards.", "n-type limit: 1.47 eV, counted from the conduction-band bottom into the gap. With the Fermi level there, the K vacancy (−) costs nothing. This is in the growth that favours n-type doping most, with chemical potentials, counted from the elements at 0 K, of 0.00 eV for K, −2.28 eV for Sc and −4.91 eV for O, in equilibrium with elemental K and solid Sc₂O₃ from the Materials Project.", "In that growth, with the Fermi level at the conduction-band bottom, the formation energies, in the order in which the acceptors would pin it, are −1.47 eV for the K vacancy (−), −0.14 eV for the Sc vacancy (3−), 0.68 eV for K on Sc (2−), 2.22 eV for O on K (3−), 4.65 eV for O on Sc (5−), 2.19 eV for O on K (2−, spin 1/2), 2.54 eV for interstitial O (2−), 5.66 eV for O on Sc (4−, spin 1/2), 3.44 eV for the Sc vacancy (2−, spin 1/2), 5.86 eV for O on Sc (3−), 12.16 eV for Sc on O (3−, spin 1), 8.75 eV for O on Sc (2−, spin 1/2), 4.48 eV for O on K (−), 4.62 eV for K on Sc (−, spin 1/2), 4.65 eV for interstitial O (−, spin 1/2), 10.45 eV for Sc on O (−) and 12.31 eV for O on Sc (−). Where a defect costs more at a greater charge, by these energies it never takes that charge with the Fermi level in the gap. Around the K vacancy (−), its 6 nearest O (at first 2.70 Å away) move about 0.05 Å outwards, and its 6 nearest K (at first 3.21 Å away) move about 0.15 Å inwards.", "HSE06 often falls short in a gap this wide. DD-RSH-CAM, a hybrid whose exact exchange follows the crystal's screening in r²SCAN, puts the band edges 7.1 eV apart, by our DFT code and without spin–orbit coupling. In oxides that is often 0.5 eV or more too wide. With its edges in place of HSE06's, the same defects would give a p-type limit of 1.46 eV and an n-type limit of 2.21 eV. In our tests on four oxides and nitrides, published n-type limits lay within about 0.2 eV of DD-RSH-CAM's, and three p-type ones between the two hybrids'.", "Interstitial K (2+), O on K (3+), O on K (2+) and O on Sc (3+) are left out, since each doesn't hold that charge here, and takes electrons from the valence band or from distant atoms. K on O (+), K on O (−) and Sc on O (2−) are left out, since each doesn't hold that charge here, and gives electrons to the conduction band or to distant atoms. Whether a defect holds a charge was tested only in PBEsol or r²SCAN, so a state that is left out might be held with the Fermi level between r²SCAN's band edge and HSE06's. The p-type limit lies beyond r²SCAN's own band edge, so such a state could pin the Fermi level sooner.", "A self-trapped hole in the perfect crystal, which isn't counted here, costs nothing with the Fermi level 0.43 eV above the valence-band top, so by this method it pins the Fermi level there first."]}, "run_times": {"this_property": ["Our DFT code, r²SCAN single point (4 atoms, 196 k-points): 2 s on 4 vCPUs (AMD EPYC).", "Our DFT code, HSE06 single point with band energies (4 atoms, 100 k-points, bands at 4 k-points): 77 s on 16 vCPUs (Intel Xeon).", "Our DFT code, r²SCAN single point with band energies (4 atoms, 432 k-points, bands at 4 k-points): 4 s on 4 vCPUs (AMD EPYC).", "Our DFT code, r²SCAN DFPT Γ-point phonons, permittivity and Born charges with their ground state (4 atoms, 196 k-points, further k-points of its own for the field's response): 13 s on 4 vCPUs (AMD EPYC).", "pydefect, finite-size charge corrections, 105 runs: 2 to 4 s each on 4 vCPUs (AMD EPYC), summing to 4.4 min.", "Our DFT code, r²SCAN DFPT permittivity and Born charges with their ground state (4 atoms, 196 k-points, further k-points of its own for the field's response): 10 s on 4 vCPUs (AMD EPYC).", "Our DFT code, RPA@r²SCAN dielectric matrix at one q-point with its ground state (4 atoms, 16 k-points, 490 empty bands, 150 eV screening cutoff): 3 s on 4 vCPUs (Intel Xeon).", "Our DFT code, DD-RSH-CAM single point (4 atoms, 100 k-points): 77 s on 16 vCPUs (Intel Xeon).", "Our DFT code, DD-RSH-CAM's screened stand-in single point with band energies (4 atoms, 100 k-points, bands at 4 k-points): 73 s on 16 vCPUs (Intel Xeon).", "Its runs, timed or not, include those on the perfect crystal, and any on an element, but not those behind its hull of competing phases."]}}